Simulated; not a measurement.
{"formula": "RbRuO4", "space_group": "I4_1/a", "property": "altermagnetism and spin splitting", "method": {"name": "r²SCAN", "program": "dft", "known_error": "Its classing of a given order agreed with a second analysis for all 137 antiferromagnets in our tests, so it is as sure as the calculated order and structure."}, "notes": ["These values belong to the calculated collinear order, which may well not be the real one, and another order would have others.", "In the calculated order, spins are opposed in all of the Ru–Ru pairs at 4.40 Å and in none at 5.84 Å. The real crystal's pattern can be another.", "The remaining notes are on the crystal's structure and ground state.", "r²SCAN can choose the wrong magnetic order, or give one to a crystal that really has none."], "caution": "The crystal's structure or ground state is in some doubt; see the notes after the results.", "structure": {"origin_choice": 2, "cell": {"a": 5.843, "c": 13.138}, "sites": [["Rb", "4a", 0, 0.25, 0.125], ["Ru", "4b", 0, 0.25, 0.625], ["O", "16f", 0.1109, 0.0286, 0.6964]], "relaxed_in": "r²SCAN", "starting_structure": "a calculated one from the Alexandria database"}, "values": {"is_altermagnet": false, "largest_spin_moment_within_a_sphere_μB": 0.37}, "ground_state": {"method": "r²SCAN", "program": "dft", "energy_above_hull_meV_per_atom": 0, "magnetic_order": "antiferromagnetic"}, "notes_on_the_results": {"notes": ["It isn't an altermagnet, since an inversion takes one spin's atoms to the other's, which makes the two spins' bands the same at every k-point. None of the orders that were searched is one.", "The remaining notes are on the crystal's structure and ground state.", "Without a U, the gap in r²SCAN of a compound with moments on an open d shell can be several times too narrow.", "The ground state leaves out spin–orbit coupling, which is strong on Ru, and can change or remove the moments, and with them the order and any gap."]}}